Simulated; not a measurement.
{"material": "amorphous P₂O₅ on Si₃Ge", "family": "amorphous insulators on silicon, germanium and other cubic channels", "design": {"channel": "Si3Ge", "host": "P", "guest": null, "share": 0.4, "nitrogen": 0}, "what": "one periodic stack of amorphous P₂O₅ and Si₃Ge(001), with two interfaces", "formula": "Ge24O106P36Si64", "method": "A stack is periodic, with two abrupt interfaces on Si₃Ge(001), and has no native oxide, interlayer, hydrogen or fixed charge. The insulator has just enough extra anions to take the electrons of the faces' cut bonds. The channel is an unstrained, ordered cell of eight atoms, and not a random alloy. The insulator was melted and quenched between the faces by the learned potential PET-MAD, with every mass set to 25 u, under restraints that keep the channel whole, its back bonds free of anions, the anions apart and the film unpolarised. Then r²SCAN relaxed it for up to about eight steps at one k-point, with the channel's inner planes held, and lined up the two sides by the potentials at their atoms. The insulator's edges are medians over 6 cells of the glass alone, which PET-MAD quenched and r²SCAN relaxed. They are from PBE0 with 1/ε∞ of exact exchange, in one snapshot of PET-MAD's zero-point and 300 K vibrations. The channel's edges are HSE06's at r²SCAN's lattice, with the valence edge raised as spin–orbit coupling raises r²SCAN's. The code is our DFT code, but for the channel's lattice and spin–orbit shift and the glass's ε∞, which are VASP's.", "check_against_measurements": {"summary": "This method failed its check, against internal photoemission from one group on 12 channels and photoemission from seven groups on silicon. Between channels, a change in the insulator's conduction edge over the channel's valence edge was 0.68 eV off (root mean square), where 0.5 was allowed and predicting no change gives 0.70. A change of insulator was 0.69 eV off for electrons, against 0.64, and 0.87 for holes, against 0.92. Without silica, both were about twice as far off as predicting no change. Against internal photoemission, the conduction edges of insulators other than silica lay 0.5 eV too low on silicon, on average, and 0.5 eV too high on germanium. Barriers for holes were 0.7 eV too high on average, and Al₂O₃'s and HfO₂'s on silicon 0.9 to 2.3 eV too high. Nine of the alloy channels weren't compared, SiGe among them. The channel's gap, which the barrier for electrons subtracts, is unchecked, as are the density, the permittivity and the bonds.", "properties": {}}, "caveats": ["The potential feels no long-range field, and it sets where the ions near the interface end up, and so the interface's dipole. Melting eight pairs again in r²SCAN moved their mean barriers by up to 0.7 eV, and the standard errors leave that out.", "A stack has a gap if r²SCAN gives it over 0.3 eV at its one k-point. The others are averaged in, and the mean is unsound if they are the majority.", "By our own rule, a cell is partly crystallised if its cations' strongest Bragg peak is over half a perfect crystal's. Glassy ones have 0.15 to 0.4 of it, and some lie between.", "The hybrid's gaps of these glasses can miss those of real films by about 2 eV either way. Silica's is 9.9 eV against a measured 8.9 (Afanas'ev and Stesmans, 2000)."], "this_stack": {"electron_barrier_ev": null, "hole_barrier_ev": null, "r2scan_gap_at_one_k_point_ev": 0.022}, "mean_of_all_stacks": {"electron_barrier_ev": null, "hole_barrier_ev": null, "percent_with_a_gap": 40.0}, "partly_crystallised": false, "strongest_bragg_peak_of_the_cations": 0.228, "mean_atom_of_the_channel_faces": {"bonds_to_insulator_anions": 2.188, "bonds_to_insulator_cations": 0.125, "bonds_along_the_face": 0.0, "share_with_under_four_bonds": 0.0}, "largest_force_left_ev_angstrom": 0.142, "quench_ps": 13.8, "structure_from_learned_potential": {"lattice_angstrom": [[10.99, 0.0, 0.0], [0.0, 10.99, 0.0], [0.0, 0.0, 37.818]], "sites_fractional": [["Si", 0.0096, 0.0444, 0.3686], ["Si", 0.2489, 0.2021, 0.3661], ["Si", 0.0328, 0.5217, 0.3636], ["Si", 0.2234, 0.7376, 0.364], ["Si", 0.4935, 0.9563, 0.3691], ["Si", 0.7453, 0.2803, 0.3578], ["Si", 0.5201, 0.5247, 0.361], ["Si", 0.7321, 0.7202, 0.3614], ["Ge", 0.1384, 0.3636, 0.3321], ["Si", 0.3861, 0.1042, 0.328], ["Ge", 0.108, 0.8838, 0.3317], ["Si", 0.3732, 0.6359, 0.3288], ["Ge", 0.607, 0.3789, 0.3223], ["Si", 0.876, 0.1408, 0.3284], ["Ge", 0.6293, 0.8674, 0.3259], ["Si", 0.8837, 0.6206, 0.3279], ["Si", 0.0051, 0.2551, 0.2915], ["Ge", 0.2463, 0.9951, 0.2917], ["Si", 0.9978, 0.7523, 0.2916], ["Ge", 0.254, 0.4995, 0.2925], ["Si", 0.4906, 0.2407, 0.2899], ["Ge", 0.7547, 0.0045, 0.2919], ["Si", 0.4988, 0.7493, 0.2901], ["Ge", 0.7525, 0.502, 0.29], ["Si", 0.1236, 0.1264, 0.2543], ["Si", 0.3764, 0.3736, 0.2543], ["Si", 0.1236, 0.6264, 0.2543], ["Si", 0.3764, 0.8736, 0.2543], ["Si", 0.6236, 0.1264, 0.2543], ["Si", 0.8764, 0.3736, 0.2543], ["Si", 0.6236, 0.6264, 0.2543], ["Si", 0.8764, 0.8736, 0.2543], ["Si", 0.9986, 0.0014, 0.2188], ["Si", 0.2514, 0.2486, 0.2188], ["Si", 0.9986, 0.5014, 0.2188], ["Si", 0.2514, 0.7486, 0.2188], ["Si", 0.4986, 0.0014, 0.2188], ["Si", 0.7514, 0.2486, 0.2188], ["Si", 0.4986, 0.5014, 0.2188], ["Si", 0.7514, 0.7486, 0.2188], ["Ge", 0.1236, 0.3736, 0.1824], ["Si", 0.3764, 0.1264, 0.1824], ["Ge", 0.1236, 0.8736, 0.1824], ["Si", 0.3764, 0.6264, 0.1824], ["Ge", 0.6236, 0.3736, 0.1824], ["Si", 0.8764, 0.1264, 0.1824], ["Ge", 0.6236, 0.8736, 0.1824], ["Si", 0.8764, 0.6264, 0.1824], ["Si", 0.9986, 0.2486, 0.1453], ["Ge", 0.2514, 0.0014, 0.1453], ["Si", 0.9986, 0.7486, 0.1453], ["Ge", 0.2514, 0.5014, 0.1453], ["Si", 0.4986, 0.2486, 0.1453], ["Ge", 0.7514, 0.0014, 0.1453], ["Si", 0.4986, 0.7486, 0.1453], ["Ge", 0.7514, 0.5014, 0.1453], ["Si", 0.1236, 0.1264, 0.109], ["Si", 0.3764, 0.3736, 0.109], ["Si", 0.1236, 0.6264, 0.109], ["Si", 0.3764, 0.8736, 0.109], ["Si", 0.6236, 0.1264, 0.109], ["Si", 0.8764, 0.3736, 0.109], ["Si", 0.6236, 0.6264, 0.109], ["Si", 0.8764, 0.8736, 0.109], ["Si", 0.0015, 0.9991, 0.0749], ["Si", 0.2556, 0.2469, 0.0742], ["Si", 0.0015, 0.4977, 0.0715], ["Si", 0.2496, 0.7486, 0.0738], ["Si", 0.5067, 0.999, 0.0728], ["Si", 0.7542, 0.2463, 0.0721], ["Si", 0.4961, 0.5079, 0.0734], ["Si", 0.7522, 0.7442, 0.0727], ["Ge", 0.126, 0.3598, 0.0359], ["Si", 0.3898, 0.1335, 0.0384], ["Ge", 0.109, 0.8585, 0.0392], ["Si", 0.3768, 0.6371, 0.0354], ["Ge", 0.6079, 0.3649, 0.04], ["Si", 0.8915, 0.1227, 0.0362], ["Ge", 0.6229, 0.8633, 0.0347], ["Si", 0.8844, 0.6316, 0.0354], ["Si", 0.0522, 0.196, 0.9982], ["Ge", 0.2574, 0.9894, 0.0109], ["Si", 0.9818, 0.7554, 0.9898], ["Ge", 0.2644, 0.4884, 0.0022], ["Si", 0.4673, 0.2711, 0.9929], ["Ge", 0.7834, 0.9693, 0.0031], ["Si", 0.4648, 0.7846, 0.9951], ["Ge", 0.7504, 0.4869, 0.0052], ["O", 0.5205, 0.552, 0.9139], ["O", 0.9812, 0.3961, 0.4877], ["O", 0.6547, 0.6487, 0.718], ["O", 0.6149, 0.2617, 0.9752], ["O", 0.3713, 0.9843, 0.3979], ["O", 0.3688, 0.8914, 0.9864], ["O", 0.9219, 0.402, 0.9163], ["O", 0.972, 0.6333, 0.9612], ["O", 0.9309, 0.6781, 0.632], ["O", 0.7429, 0.0919, 0.441], ["O", 0.0525, 0.7314, 0.5789], ["P", 0.879, 0.027, 0.4421], ["P", 0.1866, 0.6887, 0.5928], ["O", 0.481, 0.985, 0.7035], ["O", 0.157, 0.2254, 0.8573], ["O", 0.2634, 0.7814, 0.404], ["O", 0.2763, 0.9381, 0.7351], ["P", 0.5832, 0.8683, 0.5875], ["O", 0.5123, 0.2069, 0.8531], ["O", 0.6078, 0.0183, 0.3932], ["O", 0.1288, 0.6637, 0.9088], ["O", 0.4095, 0.1876, 0.9596], ["O", 0.6878, 0.0472, 0.9702], ["O", 0.6598, 0.1907, 0.7567], ["O", 0.1352, 0.1159, 0.3785], ["P", 0.1094, 0.6476, 0.9464], ["O", 0.1558, 0.0976, 0.9889], ["P", 0.557, 0.3077, 0.8323], ["O", 0.4638, 0.9548, 0.5854], ["O", 0.4094, 0.3487, 0.4514], ["O", 0.666, 0.9908, 0.838], ["O", 0.669, 0.2328, 0.3937], ["P", 0.4499, 0.934, 0.5428], ["P", 0.4404, 0.1883, 0.9191], ["O", 0.585, 0.147, 0.9192], ["O", 0.2694, 0.4934, 0.4157], ["O", 0.131, 0.6269, 0.3683], ["O", 0.6934, 0.3049, 0.8179], ["O", 0.5187, 0.7938, 0.6671], ["O", 0.5231, 0.1618, 0.439], ["O", 0.6616, 0.772, 0.8612], ["P", 0.7513, 0.7399, 0.7187], ["O", 0.6536, 0.5525, 0.9693], ["O", 0.7085, 0.6933, 0.6422], ["O", 0.872, 0.7954, 0.816], ["O", 0.2075, 0.9892, 0.8581], ["O", 0.8551, 0.7217, 0.6906], ["O", 0.8344, 0.8931, 0.4517], ["O", 0.227, 0.7285, 0.7605], ["P", 0.7631, 0.6417, 0.4954], ["O", 0.7804, 0.505, 0.5003], ["P", 0.1677, 0.8454, 0.7549], ["P", 0.8646, 0.7706, 0.4308], ["O", 0.8218, 0.6693, 0.4571], ["O", 0.4759, 0.8121, 0.736], ["O", 0.6764, 0.3852, 0.9091], ["P", 0.5555, 0.4189, 0.8973], ["O", 0.9193, 0.0099, 0.4024], ["O", 0.6197, 0.6543, 0.4848], ["P", 0.4116, 0.9507, 0.7431], ["O", 0.0202, 0.0395, 0.8347], ["O", 0.2555, 0.767, 0.6161], ["P", 0.2944, 0.7224, 0.5235], ["P", 0.5051, 0.5743, 0.494], ["O", 0.4817, 0.8132, 0.3883], ["O", 0.8798, 0.7796, 0.8821], ["O", 0.765, 0.7724, 0.4011], ["P", 0.3787, 0.8531, 0.4165], ["P", 0.8963, 0.3255, 0.9463], ["O", 0.4232, 0.6686, 0.5147], ["O", 0.9585, 0.0853, 0.4669], ["O", 0.6841, 0.4238, 0.7587], ["O", 0.5355, 0.743, 0.6044], ["O", 0.6356, 0.6116, 0.3688], ["P", 0.3812, 0.2132, 0.4393], ["P", 0.6748, 0.1669, 0.9504], ["O", 0.6855, 0.8692, 0.7075], ["P", 0.9505, 0.7314, 0.8472], ["O", 0.4557, 0.0358, 0.519], ["O", 0.6936, 0.9148, 0.6031], ["P", 0.8496, 0.3806, 0.4852], ["O", 0.7621, 0.6021, 0.7959], ["O", 0.3328, 0.8508, 0.5396], ["P", 0.9861, 0.6155, 0.597], ["P", 0.6464, 0.3025, 0.7763], ["O", 0.9667, 0.602, 0.8449], ["P", 0.117, 0.9394, 0.8307], ["O", 0.904, 0.5348, 0.5789], ["O", 0.4659, 0.8515, 0.8336], ["O", 0.192, 0.5439, 0.9626], ["O", 0.4391, 0.5697, 0.4561], ["O", 0.4906, 0.4629, 0.4], ["O", 0.3597, 0.1131, 0.899], ["P", 0.7426, 0.8042, 0.8929], ["O", 0.8837, 0.8638, 0.9815], ["O", 0.5674, 0.8429, 0.5457], ["P", 0.829, 0.6299, 0.6578], ["O", 0.7984, 0.7251, 0.5232], ["O", 0.9909, 0.4831, 0.4039], ["O", 0.9877, 0.7592, 0.4174], ["O", 0.7105, 0.6829, 0.9185], ["P", 0.604, 0.6295, 0.9396], ["O", 0.6539, 0.8092, 0.7964], ["O", 0.8144, 0.3986, 0.3755], ["O", 0.2581, 0.6469, 0.5584], ["O", 0.007, 0.2503, 0.9604], ["O", 0.3418, 0.2352, 0.3999], ["O", 0.4487, 0.335, 0.9114], ["P", 0.7705, 0.7351, 0.7924], ["P", 0.3903, 0.471, 0.4295], ["O", 0.8242, 0.5016, 0.6652], ["O", 0.4575, 0.0203, 0.7725], ["O", 0.7258, 0.9119, 0.9143], ["O", 0.8443, 0.3807, 0.9814], ["O", 0.3057, 0.1398, 0.4618], ["O", 0.5086, 0.3331, 0.7935], ["O", 0.5076, 0.5674, 0.648], ["O", 0.8014, 0.2099, 0.9388], ["P", 0.1103, 0.1092, 0.8698], ["O", 0.0534, 0.8764, 0.7375], ["P", 0.5949, 0.8801, 0.8329], ["O", 0.202, 0.7237, 0.4965], ["O", 0.5222, 0.4599, 0.5119], ["O", 0.539, 0.4337, 0.8562], ["O", 0.05, 0.0789, 0.9032], ["P", 0.8978, 0.3777, 0.41], ["O", 0.815, 0.4122, 0.441], ["P", 0.6354, 0.126, 0.4173], ["O", 0.3913, 0.3973, 0.9874], ["O", 0.0683, 0.8124, 0.845], ["P", 0.5446, 0.8584, 0.7025], ["O", 0.1719, 0.922, 0.7944], ["O", 0.9468, 0.2533, 0.4077], ["O", 0.9061, 0.3833, 0.7746], ["O", 0.8183, 0.7733, 0.7534], ["P", 0.5654, 0.6821, 0.6414], ["O", 0.1258, 0.7648, 0.9721], ["O", 0.1216, 0.5682, 0.6086], ["O", 0.4077, 0.8456, 0.4538], ["O", 0.7707, 0.2788, 0.4944], ["P", 0.8306, 0.4744, 0.7569], ["O", 0.5186, 0.7268, 0.9559]]}, "structure_after_r2scan": {"lattice_angstrom": [[10.99, 0.0, 0.0], [0.0, 10.99, 0.0], [0.0, 0.0, 37.818]], "sites_fractional": [["Si", 0.0105, 0.0472, 0.3689], ["Si", 0.2482, 0.2054, 0.3647], ["Si", 0.0341, 0.5247, 0.3638], ["Si", 0.2251, 0.7397, 0.3632], ["Si", 0.4898, 0.9635, 0.3663], ["Si", 0.7459, 0.2819, 0.3587], ["Si", 0.5194, 0.533, 0.3628], ["Si", 0.7297, 0.7276, 0.3594], ["Ge", 0.1376, 0.367, 0.3315], ["Si", 0.3818, 0.1064, 0.3259], ["Ge", 0.1071, 0.8857, 0.3321], ["Si", 0.3742, 0.6378, 0.3286], ["Ge", 0.6029, 0.3802, 0.3245], ["Si", 0.8747, 0.1408, 0.3292], ["Ge", 0.6271, 0.8722, 0.3235], ["Si", 0.8828, 0.6226, 0.3279], ["Si", 0.0043, 0.255, 0.2918], ["Ge", 0.2438, 0.994, 0.291], ["Si", 0.9982, 0.7524, 0.2917], ["Ge", 0.2551, 0.5009, 0.2922], ["Si", 0.4917, 0.2424, 0.2898], ["Ge", 0.7568, 0.0071, 0.2911], ["Si", 0.4982, 0.749, 0.2895], ["Ge", 0.751, 0.5015, 0.2907], ["Si", 0.1236, 0.1264, 0.2543], ["Si", 0.3764, 0.3736, 0.2543], ["Si", 0.1236, 0.6264, 0.2543], ["Si", 0.3764, 0.8736, 0.2543], ["Si", 0.6236, 0.1264, 0.2543], ["Si", 0.8764, 0.3736, 0.2543], ["Si", 0.6236, 0.6264, 0.2543], ["Si", 0.8764, 0.8736, 0.2543], ["Si", 0.9986, 0.0014, 0.2188], ["Si", 0.2514, 0.2486, 0.2188], ["Si", 0.9986, 0.5014, 0.2188], ["Si", 0.2514, 0.7486, 0.2188], ["Si", 0.4986, 0.0014, 0.2188], ["Si", 0.7514, 0.2486, 0.2188], ["Si", 0.4986, 0.5014, 0.2188], ["Si", 0.7514, 0.7486, 0.2188], ["Ge", 0.1236, 0.3736, 0.1824], ["Si", 0.3764, 0.1264, 0.1824], ["Ge", 0.1236, 0.8736, 0.1824], ["Si", 0.3764, 0.6264, 0.1824], ["Ge", 0.6236, 0.3736, 0.1824], ["Si", 0.8764, 0.1264, 0.1824], ["Ge", 0.6236, 0.8736, 0.1824], ["Si", 0.8764, 0.6264, 0.1824], ["Si", 0.9986, 0.2486, 0.1453], ["Ge", 0.2514, 0.0014, 0.1453], ["Si", 0.9986, 0.7486, 0.1453], ["Ge", 0.2514, 0.5014, 0.1453], ["Si", 0.4986, 0.2486, 0.1453], ["Ge", 0.7514, 0.0014, 0.1453], ["Si", 0.4986, 0.7486, 0.1453], ["Ge", 0.7514, 0.5014, 0.1453], ["Si", 0.1236, 0.1264, 0.109], ["Si", 0.3764, 0.3736, 0.109], ["Si", 0.1236, 0.6264, 0.109], ["Si", 0.3764, 0.8736, 0.109], ["Si", 0.6236, 0.1264, 0.109], ["Si", 0.8764, 0.3736, 0.109], ["Si", 0.6236, 0.6264, 0.109], ["Si", 0.8764, 0.8736, 0.109], ["Si", 1.0, 0.9997, 0.0748], ["Si", 0.2535, 0.2483, 0.0739], ["Si", 0.0004, 0.4974, 0.0716], ["Si", 0.2479, 0.7495, 0.0741], ["Si", 0.5056, 0.9998, 0.0726], ["Si", 0.7528, 0.2467, 0.0725], ["Si", 0.4955, 0.5078, 0.0738], ["Si", 0.7499, 0.7456, 0.0729], ["Ge", 0.1231, 0.3609, 0.0351], ["Si", 0.3867, 0.1329, 0.0383], ["Ge", 0.1095, 0.8611, 0.0391], ["Si", 0.3732, 0.6353, 0.0361], ["Ge", 0.6056, 0.3639, 0.0403], ["Si", 0.8884, 0.1232, 0.0359], ["Ge", 0.6205, 0.8639, 0.0342], ["Si", 0.8809, 0.631, 0.0362], ["Si", 0.0474, 0.1971, 0.9982], ["Ge", 0.2549, 0.9913, 0.0105], ["Si", 0.9823, 0.7555, 0.9919], ["Ge", 0.2629, 0.4883, 0.0022], ["Si", 0.4651, 0.2698, 0.9939], ["Ge", 0.7821, 0.9693, 0.003], ["Si", 0.4592, 0.7822, 0.9965], ["Ge", 0.7465, 0.4865, 0.0067], ["O", 0.5081, 0.5463, 0.915], ["O", 0.947, 0.3973, 0.4936], ["O", 0.6163, 0.6645, 0.7157], ["O", 0.609, 0.2633, 0.9748], ["O", 0.3707, 0.9874, 0.3963], ["O", 0.3651, 0.8898, 0.9869], ["O", 0.9104, 0.4129, 0.9197], ["O", 0.9684, 0.6286, 0.9647], ["O", 0.8967, 0.7429, 0.633], ["O", 0.7384, 0.0779, 0.4386], ["O", 0.0112, 0.8058, 0.5782], ["P", 0.8788, 0.0226, 0.4426], ["P", 0.1487, 0.7607, 0.5878], ["O", 0.4287, 0.9996, 0.7103], ["O", 0.0936, 0.1937, 0.8773], ["O", 0.2688, 0.7814, 0.4032], ["O", 0.2245, 0.9396, 0.7396], ["P", 0.5573, 0.9119, 0.5838], ["O", 0.4965, 0.2091, 0.852], ["O", 0.6047, 0.0324, 0.3881], ["O", 0.1108, 0.6569, 0.9091], ["O", 0.4046, 0.1861, 0.9605], ["O", 0.6854, 0.0496, 0.9705], ["O", 0.6011, 0.1902, 0.7535], ["O", 0.1363, 0.1196, 0.3784], ["P", 0.1015, 0.6441, 0.9472], ["O", 0.1515, 0.0993, 0.989], ["P", 0.5333, 0.3126, 0.8311], ["O", 0.4429, 0.0021, 0.5776], ["O", 0.4103, 0.3487, 0.4492], ["O", 0.6334, 0.9821, 0.8436], ["O", 0.6733, 0.2416, 0.3963], ["P", 0.4373, 0.9704, 0.5355], ["P", 0.4329, 0.1842, 0.9199], ["O", 0.5783, 0.1455, 0.9194], ["O", 0.2606, 0.4732, 0.4103], ["O", 0.1312, 0.6307, 0.3686], ["O", 0.6643, 0.3087, 0.8124], ["O", 0.4792, 0.8288, 0.6673], ["O", 0.5201, 0.1582, 0.4379], ["O", 0.6363, 0.7629, 0.866], ["P", 0.7069, 0.7601, 0.7202], ["O", 0.6386, 0.5398, 0.9712], ["O", 0.6728, 0.7449, 0.6412], ["O", 0.8353, 0.7807, 0.8176], ["O", 0.168, 0.9685, 0.8636], ["O", 0.8126, 0.76, 0.692], ["O", 0.8396, 0.8871, 0.4519], ["O", 0.219, 0.7486, 0.7771], ["P", 0.7229, 0.647, 0.4908], ["O", 0.7449, 0.5114, 0.496], ["P", 0.1346, 0.8398, 0.7636], ["P", 0.8473, 0.7664, 0.4291], ["O", 0.7713, 0.6736, 0.4512], ["O", 0.4265, 0.8133, 0.7358], ["O", 0.6664, 0.3821, 0.9065], ["P", 0.5435, 0.4155, 0.8968], ["O", 0.929, 0.006, 0.4037], ["O", 0.578, 0.6551, 0.4821], ["P", 0.3605, 0.9464, 0.7486], ["O", 0.9699, 0.0119, 0.8489], ["O", 0.228, 0.8389, 0.6081], ["P", 0.2654, 0.7669, 0.5172], ["P", 0.4617, 0.5853, 0.4953], ["O", 0.4842, 0.8195, 0.3855], ["O", 0.8575, 0.768, 0.883], ["O", 0.7609, 0.7967, 0.3969], ["P", 0.3836, 0.8568, 0.4144], ["P", 0.8885, 0.3277, 0.9478], ["O", 0.3855, 0.6894, 0.514], ["O", 0.9491, 0.084, 0.469], ["O", 0.6413, 0.4198, 0.7521], ["O", 0.4996, 0.796, 0.6034], ["O", 0.638, 0.6172, 0.369], ["P", 0.38, 0.2137, 0.4368], ["P", 0.669, 0.1679, 0.9503], ["O", 0.6366, 0.8897, 0.7122], ["P", 0.9163, 0.7133, 0.8476], ["O", 0.4546, 0.0668, 0.5104], ["O", 0.6682, 0.9572, 0.5993], ["P", 0.8199, 0.3856, 0.4833], ["O", 0.7185, 0.5954, 0.7942], ["O", 0.3169, 0.8924, 0.5318], ["P", 0.95, 0.6874, 0.5966], ["P", 0.6013, 0.3041, 0.7726], ["O", 0.9264, 0.5834, 0.8455], ["P", 0.0727, 0.9261, 0.8364], ["O", 0.8678, 0.6072, 0.5784], ["O", 0.4344, 0.8426, 0.843], ["O", 0.1899, 0.5432, 0.9626], ["O", 0.388, 0.5695, 0.4587], ["O", 0.489, 0.4898, 0.4039], ["O", 0.3525, 0.1071, 0.9002], ["P", 0.7238, 0.7938, 0.8964], ["O", 0.882, 0.8617, 0.9824], ["O", 0.5479, 0.8737, 0.5426], ["P", 0.7938, 0.6813, 0.6563], ["O", 0.7625, 0.7364, 0.5163], ["O", 0.0, 0.477, 0.4037], ["O", 0.9677, 0.7284, 0.4177], ["O", 0.7006, 0.6728, 0.9219], ["P", 0.5911, 0.6192, 0.9418], ["O", 0.6131, 0.8021, 0.8018], ["O", 0.8219, 0.3996, 0.3742], ["O", 0.205, 0.7101, 0.5521], ["O", 0.0005, 0.2507, 0.9602], ["O", 0.35, 0.2358, 0.3965], ["O", 0.439, 0.3304, 0.9113], ["P", 0.7281, 0.7277, 0.7943], ["P", 0.3763, 0.4711, 0.4289], ["O", 0.7946, 0.5508, 0.6594], ["O", 0.4067, 0.0026, 0.7802], ["O", 0.7113, 0.9019, 0.9178], ["O", 0.8377, 0.3744, 0.9842], ["O", 0.2946, 0.1441, 0.4571], ["O", 0.4725, 0.341, 0.7936], ["O", 0.4764, 0.6091, 0.6427], ["O", 0.7943, 0.2142, 0.9384], ["P", 0.0633, 0.0666, 0.8838], ["O", 0.0216, 0.8283, 0.7438], ["P", 0.5631, 0.8704, 0.8395], ["O", 0.1839, 0.7727, 0.4875], ["O", 0.4773, 0.477, 0.5163], ["O", 0.5211, 0.4358, 0.8557], ["O", 0.0205, 0.0115, 0.917], ["P", 0.9001, 0.3787, 0.4099], ["O", 0.8149, 0.4247, 0.4387], ["P", 0.6343, 0.1275, 0.4162], ["O", 0.3902, 0.3971, 0.9878], ["O", 0.0381, 0.7887, 0.8435], ["P", 0.4968, 0.8771, 0.7051], ["O", 0.1055, 0.9392, 0.7975], ["O", 0.942, 0.2515, 0.4095], ["O", 0.8651, 0.3674, 0.7613], ["O", 0.7704, 0.7822, 0.7559], ["P", 0.5305, 0.7271, 0.6389], ["O", 0.1221, 0.764, 0.9714], ["O", 0.0878, 0.6424, 0.6062], ["O", 0.4174, 0.8493, 0.4514], ["O", 0.7334, 0.2852, 0.4862], ["P", 0.7888, 0.4627, 0.7462], ["O", 0.5079, 0.7188, 0.9577]]}, "definitions": "The barrier for holes is the channel's valence edge less the insulator's, and that for electrons is the insulator's conduction edge less the channel's. By our own rule, the glass's valence edge passes over one filled level for every 20 anions, which in oxides usually puts it 0.2 to 0.7 eV under the highest, and with nitrogen can put it further. Its conduction edge passes over up to as many empty levels that are spread over fewer than ten atoms.", "notes_on_the_results": {"why_null": "Most of this design's stacks have no gap, so charge can cross their interfaces and pin the line-up. The mean barriers are left null, as are those of each stack with no gap."}, "run_times": ["r²SCAN and HSE06 on the channel's crystal in our DFT code (8 atoms): 120 s on 16 vCPUs (Intel Xeon).", "melt, quench and vibrations of the glass with PET-MAD, 6 runs (112 atoms): 2,227 to 4,585 s each on 4 vCPUs (AMD EPYC).", "r²SCAN relaxation of the glass in our DFT code, 6 runs (112 atoms): 419 to 1,302 s each on 16 vCPUs (AMD EPYC, Intel Xeon).", "levels of the glass in our DFT code, once with HSE06 and twice with dielectric-dependent PBE0, 6 runs (112 atoms): 231 to 445 s each on 16 vCPUs (AMD EPYC, Intel Xeon).", "melt and quench of the insulator on the channel with PET-MAD, 10 runs (230 atoms): 1,054 to 1,429 s each on 16 vCPUs (AMD EPYC, Intel Xeon).", "r²SCAN relaxation of the stack in our DFT code, 10 runs (230 atoms): 230 to 371 s each on 16 vCPUs (AMD EPYC, Intel Xeon)."]}